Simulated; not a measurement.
{"film": "amorphous Ga–Zn oxide (Ga:Zn = 1:5)", "defect": "one F in place of an O", "series": "F atoms in place of O in amorphous Ga–Zn oxide (Ga:Zn = 1:5), from site to site", "method": "Plane-wave PAW DFT in our DFT code, at the one k-point (¼, ¼, ¼) and at the film's own fixed lattice. r²SCAN found the structures, with the middle of a smooth cutoff at 330 eV in the searches and then at 540 eV. HSE06, DD-PBE0 and HISS are single points at those structures, at 510 eV. DD-PBE0 has 1/ε∞ = 0.288 of exact exchange, by the film's calculated ε∞, and HISS is a double range-separated hybrid. An even number of electrons was relaxed without spin, and then tested for a lower magnetic state in r²SCAN, but not in the hybrids. \"HSE06, relaxed\" is no single point, but has each structure converged again in HSE06. At each charge DFT relaxed starting structures about the site. Where a first round of those gave a form of the wanted sort, with an even number of electrons, a learned potential proposed more. The lowest form of that sort was taken, which needn't be the lowest in the cell. Where hops were searched, it then settled, step by step, into any lower minimum that it reaches with its charge kept, either over less than 0.2 eV or, if that minimum is no hop away, by a way no higher than its lowest hop. The film wasn't annealed about it. At +1 it's the ion F⁻ at the chosen O's site, or within 2.5 Å of it. At −1, r²SCAN searched for a form that traps two further electrons on metals, of which one lies within 4.2 Å of that site or of the ion. Where there is none, or the level (+1/−1) lies over the conduction edge, it's a shallow donor as far as this search shows, and any such trap is at most metastable. Its starts had the ion at or beside its site, so that form and level are for an ion that has had no time to diffuse away. Parting into a neutral vacancy and a distant ion is often lower, and is estimated apart, where both were calculated. That adds the vacancy's formation energy to that of the added ion that is its cell's lowest in r²SCAN, with no interaction or barrier. Charge 0 wasn't searched, since all three traps of one electron that we tested gave it to the band in a larger cell. A formation energy has the Fermi level at the same method's conduction edge, counts F from ½F₂ and O from ½O₂ at rest, and has Kumagai and Oba's correction for a charge's images. A level (q/q′) is the Fermi level at which those charges' lowest forms tie. Unless they say otherwise, levels are counted from the same method's conduction edge in the perfect cell, with its atoms at rest, so a positive one is in the band. The valence edge is that cell's highest filled level, and a level under it means that the holes would rather be in the band. Two charges' forms may lie at different places, and what is calculated from both then includes the energy of that move. The edges are from a 2×2×2 mesh through Γ. Electrons that spread over more than a quarter of the atoms are the band's, and give no value. Atoms' charges and spins, lengths and harmonic wavenumbers are r²SCAN's, the last with all but the defect's own atoms held. A free energy adds the ideal gases, those atoms' modes and an O₂'s spin states, less the chosen O's three modes for each O of the film that those atoms include or replace, and no other change in the film's vibrations or edges. To see whether the glass itself had relaxed, each of r²SCAN's forms was undone and relaxed, which can miss a gain. A form one hop away wasn't, and may include one. It's the end of a hop that was recorded, and others may end lower. In, Ga and Zn count as bonded to O, F or N within 2.65, 2.35 and 2.5 Å, and to Cl within 0.35 more. Two anions are bonded within 2.1 Å, or 2.3 with Cl. A metal's count of O leaves out an added O₂. Its bond to O is broken or made if it passes that length by 0.15 Å on both sides. Coordinates are in Å from the middle of the defect's anions, or from the O that has most of a lone hole, as are a form's distances to the chosen site and to other forms. The film's change leaves out any atom that is added or taken out, with its bonds.", "film's_making": "The film is modelled by 7 cubic, periodic and stoichiometric cells of 150 atoms, with no surface and no hydrogen of their own. A learned potential cooled each from a melt, at 30 K/ps from 1,900 to 700 K, at no pressure. Most compositions were cooled more slowly, but those like this one then tend to crystallise. 1 more of this film's cells was dropped for beginning to crystallise. r²SCAN relaxed the cells to zero pressure, though a cube keeps a shear stress of about 1 GPa, and aged them: it put a vacancy (neutral, and +2) or a proton at each O, or a hydride beside each metal atom, relaxed, undid that and relaxed again, and kept any form that was over 0.04 eV lower with no O–O or metal–metal bond. A wider search can still find lower ones. A sputtered or ALD film isn't made so, and its structure may differ.", "known_errors": "At 30 sites of ten such defects in three compositions, r²SCAN's search was repeated with up to twice the starts and other random shakes. Of their 55 forms, 51 kept their energy within 0.05 eV. The other four differed by 0.3 to 0.5 eV (20 to 35% of r²SCAN's mean gap), two each way, so a search can miss a lower form. The two that fell were among the five traps beside F or Cl, so the level (+1/−1) may well be too high, there by 0.15 eV. In cells four times as large, relaxed again in r²SCAN at the lower cutoff and with no new search, 55 formation energies moved by 0.13 eV, and 39 levels by 0.12 (root mean squares; both about 9% of that gap). Those of charged added O, of two holes and of two trapped electrons moved by up to 0.5. At the same structures, 16 r²SCAN levels differed in VASP by 0.04 eV, and 47 formation energies by 0.08 (root mean squares; 3 and 6% of that gap). From each method's conduction edge, 27 two-electron levels of added O, and of N, F or Cl in an O's place, lay on average 0.60 eV higher in r²SCAN than in the RPA with G₀W₀'s edge, and 0.42 higher in HSE06 (20 and 14% of G₀W₀'s gap). DD-PBE0's and HISS's differed from the RPA's by 2 and 4% of it (root mean squares).", "lab_check": "No energy or level of this defect in an amorphous film was compared with a measurement, so those and their trends with composition are unchecked. In crystals, the enthalpies of making ZnF₂ and GaF₃ from their metals' oxides and F₂, with O₂ given off, were compared with measured ones, at 298 K and with r²SCAN's harmonic modes. HSE06's were 2.5% off (0.05 eV for each F; a root mean square), within our bar of 0.2 eV, r²SCAN's and DD-PBE0's 3%, and HISS's 6%. In crystalline In₂O₃ and ZnO, r²SCAN's search found no form that traps further electrons. That agrees with measured films of In₂O₃ and (Mg,Zn)O, in which F is a shallow donor, though most of their F gives no carrier. HSE06's gap of amorphous InGaZnO₄ is 21% under measured ones, and DD-PBE0's and HISS's are 8 to 9% over.", "cell": {"atoms": "Ga12 Zn60 O78", "side_Å": 12.29, "film's_density_g/cm³": 5.27}, "site": "cell 7, site 147 (Zn4), an O that was chosen at random, apart from its cell's others", "that_O_in_the_perfect_film": {"its_metals_(and_how_many_O_each_has)": "Zn at 1.96 Å (4 O), Zn at 2.00 Å (4 O), Zn at 2.02 Å (4 O), Zn at 2.03 Å (4 O)", "Bader_charge_e": -1.28, "electron's_potential_energy_over_the_mean_at_O_eV": -0.12, "atoms_within_3.5_Å_of_it_xyz": "O 0.00 0.00 0.00; Zn -0.05 1.57 -1.17; Zn 0.49 -1.35 -1.39; Zn -1.71 -0.03 1.08; Zn 1.55 -0.31 1.27; O 0.53 -1.41 2.53; O -2.21 -1.93 1.06; O -0.39 -0.76 -3.09; O 2.44 1.41 1.56; O -1.42 0.88 2.81; O -1.84 1.71 -2.14; O 1.26 1.55 -2.62; O -0.49 -3.05 -1.30; O 0.01 3.34 -0.36; O 2.36 -1.48 -1.88"}, "cell's_gap_eV": {"r²SCAN": 1.29, "HSE06": 2.47, "DD-PBE0": 3.54, "HISS": 3.37, "HSE06, relaxed": 2.52}, "calculated_static_permittivity_in_the_correction": 11.1, "charges": [{"charge": "+1", "starting_structures": "26", "it_is": "a fluoride ion", "its_anions": [{"atom": "F", "its_metals_(and_how_many_O_each_has)": "Zn at 2.07 Å (3 O), Zn at 2.12 Å (3 O), Zn at 2.19 Å (3 O)", "Bader_charge_e": -0.8}], "from_the_chosen_site_Å": 0.2, "film's_change": {"furthest_move": "Zn by 0.51 Å", "move_over_0.5_Å": "1 Zn"}, "atoms_within_3.5_Å_xyz": "F 0.00 0.00 0.00; Zn -0.20 1.67 -1.21; Zn 0.42 -1.47 -1.47; Zn 1.54 -0.39 1.51; Zn -2.26 0.00 1.52; O 0.33 -1.36 2.62; O -0.56 -0.68 -2.96; O 2.25 1.40 1.66; O 1.17 1.52 -2.55; O -2.40 -1.87 1.16; O 2.27 -1.44 -1.84; O -0.65 -3.05 -1.20; O -0.17 3.33 -0.26; O -2.00 1.74 -2.05", "its_own_atoms'_wavenumbers_cm⁻¹": [288, 246, 158], "formation_energy_eV": {"r²SCAN": -0.7, "HSE06": -0.45, "DD-PBE0": -0.02, "HISS": -0.11, "HSE06, relaxed": -0.43}, "of_which_the_images'_correction_in_r²SCAN_eV": 0.14, "to_add_for_a_free_energy_eV": {"against": "1 bar of F₂ and 0.2 bar of O₂", "100 °C": -0.08, "250 °C": -0.12, "400 °C": -0.15}}, {"charge": "−1", "starting_structures": "38, of which 24 shared their charge with a band, or had no bond to hold it", "it_is": "a fluoride ion, with two electrons trapped near it", "its_anions": [{"atom": "F", "its_metals_(and_how_many_O_each_has)": "Zn at 1.95 Å (3 O), Zn at 2.11 Å (3 O), Zn at 2.21 Å (4 O), Zn at 2.50 Å (4 O)", "Bader_charge_e": -0.81}], "trapped_electrons": {"of_the_highest_filled_level": "Zn with 3 O has 19% (and gains 0.49 e), Zn with 3 O has 18% (and gains 0.50 e), Zn with 3 O has 9% (and gains 0.13 e)", "closest_of_those_metals": "Zn–Zn at 2.46 Å, against 3.04 in the perfect film"}, "from_the_chosen_site_Å": 2.08, "film's_change": {"furthest_move": "Zn by 0.66 Å", "move_over_0.5_Å": "1 Zn"}, "atoms_within_3.5_Å_xyz": "F 0.00 0.00 0.00; Zn -0.70 -1.40 1.17; Zn 1.48 0.08 -1.50; Zn -1.82 0.21 -1.24; Zn -0.22 2.48 -0.21; O -0.28 0.32 -2.59; O 1.57 1.95 -0.82; O -2.47 -1.10 0.28; O -0.09 -0.51 2.77; O -0.62 2.30 1.72; Zn 0.77 1.20 2.61; O -2.18 2.00 -0.58; Zn 2.83 -1.66 0.57; Zn -2.50 1.87 1.36; O -0.76 -3.28 0.75", "its_own_atoms'_wavenumbers_cm⁻¹": [430, 212, 178], "trapped_electrons'_Kohn–Sham_level_from_the_conduction_edge_eV": {"r²SCAN": -0.3, "HSE06": -0.94, "DD-PBE0": -1.87, "HISS": -1.42, "HSE06, relaxed": -0.96}, "formation_energy_eV": {"r²SCAN": 0.75, "HSE06": 0.62, "DD-PBE0": 0.21, "HISS": 0.49, "HSE06, relaxed": 0.6}, "of_which_the_images'_correction_in_r²SCAN_eV": 0.11, "to_add_for_a_free_energy_eV": {"against": "1 bar of F₂ and 0.2 bar of O₂", "100 °C": -0.07}}], "between_the_charges'_forms_in_r²SCAN_Å": {"+1 and −1": 2.2}, "levels_from_the_conduction_edge_eV": {"(+1/−1)": {"r²SCAN": 0.73, "HSE06": 0.54, "DD-PBE0": 0.11, "HISS": 0.3, "HSE06, relaxed": 0.51}}, "stablest_of_these_charges_at_the_conduction_edge,_before_any_hop": {"r²SCAN": "+1", "HSE06": "+1", "DD-PBE0": "+1", "HISS": "+1", "HSE06, relaxed": "+1"}, "those_methods_agree_on_it": true, "formation_energy_of_this_site's_bare_vacancy,_before_any_settling_elsewhere,_by_charge_eV": {"+2": {"r²SCAN": 4.27, "HSE06": 4.63, "DD-PBE0": 5.57, "HISS": 5.63, "HSE06, relaxed": 4.66}, "0": {"r²SCAN": 3.57, "HSE06": 3.42, "DD-PBE0": 3.47, "HISS": 3.66, "HSE06, relaxed": 3.42}}, "energy_of_filling_it_from_½F₂,_with_electrons_at_the_conduction_edge_eV": {"from charge 0 to +1": {"r²SCAN": -4.27, "HSE06": -3.87, "DD-PBE0": -3.49, "HISS": -3.77, "HSE06, relaxed": -3.84}, "from charge +2 to +1": {"r²SCAN": -4.97, "HSE06": -5.08, "DD-PBE0": -5.59, "HISS": -5.73, "HSE06, relaxed": -5.09}}, "if_it_parts_into_that_vacancy_and_a_distant_ion": {"added_ions_compared_in_this_cell": 2, "formation_energy_of_the_lowest_at_−1_eV": {"r²SCAN": -3.34, "HSE06": -3.42, "DD-PBE0": -3.98, "HISS": -4.27, "HSE06, relaxed": -3.43}, "its_sum_with_the_neutral_vacancy's_eV": {"r²SCAN": 0.23, "HSE06": 0.0, "DD-PBE0": -0.51, "HISS": -0.6, "HSE06, relaxed": -0.02}, "that_sum_over_the_searched_form_at_−1_eV": {"r²SCAN": -0.52, "HSE06": -0.63, "DD-PBE0": -0.71, "HISS": -1.09, "HSE06, relaxed": -0.62}, "level_(+1/−1)_with_that_sum,_from_the_conduction_edge_eV": {"r²SCAN": 0.47, "HSE06": 0.22, "DD-PBE0": -0.24, "HISS": -0.25, "HSE06, relaxed": 0.2}}, "notes": ["At charge −1 the ion lies 2.1 Å from its site, so that form may be better seen as an added ion near a neutral vacancy.", "At charge −1, in r²SCAN, the highest filled level lies over the conduction edge or within 0.3 eV of it, so in a larger cell the band may take its electrons.", "In r²SCAN, HSE06, DD-PBE0, HISS and relaxed HSE06 it's a shallow donor here, unless the ion can leave its site behind, and this form at −1 is at most metastable."], "note_on_the_runs": "A run of rough relaxations has up to four, with the time of all and the steps of the longest.", "run_times": ["rough r²SCAN relaxations of a search, in our DFT code, 28 runs (150 atoms): 75 to 1,023 s each on 4 vCPUs (AMD EPYC, Intel Xeon).", "relaxations with a learned potential, and not DFT (150 atoms): 7 s on one shared H100.", "r²SCAN relaxation and single point, in our DFT code, 2 runs (150 atoms): 183 to 194 s each on 8 vCPUs (AMD EPYC).", "single points in HSE06, DD-PBE0, HISS, with the search for lower states, in our DFT code, 2 runs (150 atoms): 36 s each on one H100.", "HSE06 relaxation and single point, in our DFT code, 2 runs (150 atoms): 27 to 36 s each on one H100.", "r²SCAN force constants by finite differences, in our DFT code, 3 runs (150 atoms): 157 to 197 s each on 8 vCPUs (AMD EPYC, Intel Xeon).", "the molecule F₂ in each method, with its modes, in our DFT code (2 atoms): 238 s on 8 vCPUs (AMD EPYC 9755).", "the molecule O₂ in each method, in our DFT code (2 atoms): 270 s on 8 vCPUs (AMD EPYC).", "rough r²SCAN relaxations of a search, in our DFT code (150 atoms): 8 s on one H200.", "r²SCAN relaxation and single point, in our DFT code (150 atoms): 10 s on one H200.", "single points in HSE06, DD-PBE0, HISS, with the search for lower states, in our DFT code (150 atoms): 32 s on one H200.", "HSE06 relaxation and single point, in our DFT code (150 atoms): 17 s on one H200.", "single points in r²SCAN, HSE06, DD-PBE0, HISS, with the search for lower states, in our DFT code (150 atoms): 103 s on one H200.", "single points in HSE06, with the search for lower states, in our DFT code (150 atoms): 28 s on one H200."]}